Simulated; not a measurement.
{"formula": "LaBiO2Br2", "space_group": "P4mm", "property": "relaxed structure and formation energy", "method": {"name": "r²SCAN+rVV10", "program": "dft"}, "notes": ["A learned potential took the relaxation's first steps, and DFT finished it. No distortion of lower symmetry was looked for, except any that an order of spins or orbitals brings, so the crystal may be unstable against one.", "The values with spin–orbit coupling rest on a further run, with no atom moved. All the others leave it out. In our tests on four compounds of Pb, formation energies lay 0.12 eV per atom below measured enthalpies on average without the coupling, and 0.03 below with it.", "The hull is built from a list of measured and predicted phases of these elements, in the same method. Most of those were relaxed by a learned potential and then loosely by DFT, which in a few left the potential's cell as it was.", "Without spin–orbit coupling, which lowers free atoms of Tl, Pb, Bi and Po, the cohesive energy is too high.", "A label such as Br1 counts that element's sites, in the structure's order.", "Without spin–orbit coupling, a wide gap in r²SCAN+rVV10 of an oxide of Bi is typically within about 10% of the measured edge of absorption.", "With spin–orbit coupling a gap in r²SCAN+rVV10 is usually too narrow, so it needn't be nearer the real one than the gap without."], "values": {"formation_energy_eV_per_atom": -2.295, "energy_above_hull_meV_per_atom": 25, "cohesive_energy_eV_per_atom": 4.87, "band_gap_eV": 2.49, "gap_is_direct": false, "least_direct_gap_eV": 2.83, "density_g_per_cm3": 7.15, "volume_Å3_per_atom": 20.9, "magnetic_order": "none", "formation_energy_with_spin_orbit_eV_per_atom": -2.217, "band_gap_with_spin_orbit_eV": 2.1, "least_direct_gap_with_spin_orbit_eV": 2.38, "dimensions_of_bonding": 3, "is_polar": true, "nearest_neighbours_Å": {"Bi–O": 2.32, "La–O": 2.4, "La–Br": 3.19, "Bi–Br": 3.28}, "neighbours": {"La": "4 O at 2.40 Å and 5 Br (4 at 3.19 and 1 at 3.63 Å) [1 more Br at 4.06 Å]", "Bi": "4 O at 2.32 Å and 4 Br at 3.28 Å [2 more Br at 3.83 to 3.86 Å]", "O": "2 Bi at 2.32 Å and 2 La at 2.40 Å", "Br1": "4 Bi at 3.28 Å and 1 La at 3.63 Å", "Br2": "4 La at 3.19 Å"}, "shortest_distances_of_other_pairs_Å": {"La–Bi": 3.76}, "lowest_mixture_of_other_formulas": [{"formula": "La2BiO3Br3", "space_group": "C2/m", "share_of_atoms": 0.75, "formation_energy_eV_per_atom": -2.66, "structure_is_from": "our own calculations"}, {"formula": "BiOBr", "space_group": "P4/nmm", "share_of_atoms": 0.25, "formation_energy_eV_per_atom": -1.293, "structure_is_from": "the Materials Project"}], "energy_above_that_mixture_meV_per_atom": 24}, "structure": {"cell": {"a": 4.038, "c": 7.691}, "sites": [["La", "1a", 0, 0, 0], ["Bi", "1b", 0.5, 0.5, 0.3176], ["O", "2c", 0.5, 0, 0.168], ["Br", "1a", 0, 0, 0.5275], ["Br", "1b", 0.5, 0.5, 0.8157]], "relaxed_in": "r²SCAN+rVV10", "before_relaxation": {"source": "a calculated one from the Open Quantum Materials Database", "space_group": "P4mm", "cell": {"a": 3.986, "c": 8.159}, "sites": [["La", "1a", 0, 0, 0], ["Bi", "1b", 0.5, 0.5, 0.3083], ["O", "2c", 0.5, 0, 0.1589], ["Br", "1a", 0, 0, 0.5063], ["Br", "1b", 0.5, 0.5, 0.811]]}}, "notes_on_the_results": {"notes": ["Through its 4 O and 5 Br, La shares faces with 4 La, edges with 4 Bi, and corners with 4 La and 4 Bi. Through its 4 O and 4 Br, Bi shares faces with 4 Bi, edges with 4 La, and corners with 4 La and 4 Bi.", "The crystal's strongest bonds, judged by their lengths, formed layers before its relaxation, and now form a three-dimensional network. A bond that joins them, La–Br, has shortened from 4.03 to 3.63 Å.", "The formation energy is relative to double hcp La, rhombohedral Bi, O₂ molecules and solid Br₂.", "The crystal lies 25 meV per atom above another structure of this formula, one from our own calculations in space group P2_1/m. That structure has a formation energy of −2.319 eV per atom and 21.3 Å³ per atom, and is listed with 12 atoms in its primitive cell. On its own mesh of k-points, that structure's gap is 4.0 eV in r²SCAN+rVV10.", "No moments survive from a start with parallel spins.", "The band gap is indirect, from R to Z. The least direct gap lies at Z."], "on_the_method": {"known_error": "On compounds with a large volume per atom in our tests, it missed measured formation enthalpies by 0.06 eV per atom and volumes by 1.7% on average. Its competing phases and elements may have used any of our builds. Put on one zero, their energies agreed within 0.13 meV per atom in nine of ten, but about one magnetic run in fifty ended in another state."}}, "run_times": {"relaxation_and_ground_state": ["The learned potential PET-MAD, first guess at the structure, which DFT may not use (6 atoms): 12 s on 4 vCPUs (AMD EPYC).", "r²SCAN+rVV10 single point, 2 runs (6 atoms): 5 s (75 k-points) and 6 s (64 k-points, spin-polarised) on 4 vCPUs (AMD EPYC).", "r²SCAN+rVV10 relaxation, 2 runs (6 atoms): 9 s (64 k-points, 7 steps) and 14 s (294 k-points, 5 steps) on 4 vCPUs (AMD EPYC).", "r²SCAN+rVV10 single point with band energies, 2 runs (6 atoms, 64 k-points): 6 s (bands at 15 k-points) and 13 s (bands at 65 k-points) on 4 vCPUs.", "r²SCAN+rVV10+SOC single point with band energies (6 atoms, 75 k-points, bands at 11 k-points): 11 s on 4 vCPUs (AMD EPYC).", "r²SCAN+rVV10+SOC single point with band energies (6 atoms, 75 k-points, with a search for the band edges over many further k-points): 10 s on 16 vCPUs (Intel Xeon).", "Together these used 7.7 vCPU-minutes."]}}